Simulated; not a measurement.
{"formula": "C13H14N2O6S", "space_group": "P-1", "property": "orbital make-up of the electronic states", "method": {"name": "r²SCAN+rVV10, with Löwdin's projections of the states", "program": "our DFT code", "known_error": "In our tests on 61 crystals, our DFT code and VASP agreed within 0.05 eV on a centre and 1 point on a share nine times in ten, but another choice of orbitals often changes a share by 10 to 60% of itself, and typically moves a centre by 0.1 eV, or by 0.3 for an early metal's d and 0.7 for a metal's p."}, "notes": ["Our DFT code projects the states on free atoms' orbitals, made orthogonal by Löwdin's method, and our own script averages over energy, so counts and shares are approximate.", "A shell's centre is the mean energy of the middle 80% of its filled states, over all its element's atoms, and its marks are the means around their 10% and 90% points. Its count includes its share of the bonds, so a formally empty shell has one too.", "Energies are from the valence-band top, and states are counted down to −12 eV. A shell may have gaps between its marks, so its centre is a mean and needn't be a level. Weight in a distant band can pull a mark far out, and the centre too.", "The shares of the highest filled and the lowest empty state are means over any states that are degenerate with them. Those within 0.3 eV can differ, since a flatter band nearby can outweigh that state.", "The rest of the states lies in shells that aren't named, such as most elements' outer s, or in no orbital, as between the atoms.", "The remaining notes are on the crystal's structure and ground state.", "In a crystal of molecules, the gap in r²SCAN+rVV10 was typically 35 to 45% narrower than by G₀W₀ in our tests."], "caution": "Some of these results are doubtful; see the notes after them.", "values": {"filled_shells": {"C 2p": {"electrons_per_atom": 2.7, "centre_eV": -4.96, "lower_mark_eV": -9.9, "upper_mark_eV": -1.0}, "H 1s": {"electrons_per_atom": 0.6, "centre_eV": -6.81, "lower_mark_eV": -10.0, "upper_mark_eV": -3.5}, "O 2p": {"electrons_per_atom": 4.8, "centre_eV": -3.48, "lower_mark_eV": -7.6, "upper_mark_eV": -0.9}, "N 2p": {"electrons_per_atom": 3.9, "centre_eV": -7.84, "lower_mark_eV": -9.9, "upper_mark_eV": -4.5}, "S 3p": {"electrons_per_atom": 1.5, "centre_eV": -7.03, "lower_mark_eV": -10.5, "upper_mark_eV": -4.6}}, "shares_within_0.3_eV_of_the_valence_band_top_percent": {"C 2p": 67, "O 2p": 32, "the rest": 1}, "shares_within_0.3_eV_of_the_conduction_band_bottom_percent": {"C 2p": 81, "O 2p": 12, "H 1s": 1, "the rest": 6}, "shares_of_the_highest_filled_state_percent": {"C 2p": 69, "O 2p": 30, "the rest": 1}, "shares_of_the_lowest_empty_state_percent": {"C 2p": 81, "O 2p": 12, "H 1s": 1, "the rest": 5}}, "structure": {"cell": {"a": 6.996, "b": 9.077, "c": 10.402, "alpha": 84.12, "beta": 81.83, "gamma": 77.63}, "sites": [["C", "2i", 0.0067, 0.3561, 0.4688], ["C", "2i", 0.057, 0.2006, 0.7739], ["C", "2i", 0.0608, 0.3439, 0.8058], ["C", "2i", 0.1741, 0.5541, 0.4906], ["C", "2i", 0.181, 0.4082, 0.4586], ["C", "2i", 0.2303, 0.1062, 0.7223], ["C", "2i", 0.2381, 0.3949, 0.7866], ["C", "2i", 0.3011, 0.0439, 0.0476], ["C", "2i", 0.3692, 0.9045, 0.9956], ["C", "2i", 0.4033, 0.941, 0.3513], ["C", "2i", 0.4112, 0.3017, 0.7367], ["C", "2i", 0.41, 0.1571, 0.7036], ["C", "2i", 0.4327, 0.1376, 0.0513], ["H", "2i", 0.0408, 0.793, 0.6526], ["H", "2i", 0.0739, 0.5842, 0.1539], ["H", "2i", 0.0801, 0.8389, 0.2166], ["H", "2i", 0.0749, 0.8516, 0.4947], ["H", "2i", 0.1593, 0.143, 0.4222], ["H", "2i", 0.1469, 0.0795, 0.0851], ["H", "2i", 0.2123, 0.2985, 0.1405], ["H", "2i", 0.2698, 0.8288, 0.9918], ["H", "2i", 0.3208, 0.3358, 0.4274], ["H", "2i", 0.3078, 0.5977, 0.485], ["H", "2i", 0.3617, 0.9192, 0.6618], ["H", "2i", 0.3728, 0.3747, 0.0376], ["H", "2i", 0.4409, 0.2972, 0.1796], ["H", "2i", 0.4502, 0.6602, 0.2785], ["O", "2i", 0.0465, 0.6702, 0.8214], ["O", "2i", 0.2213, 0.9686, 0.6914], ["O", "2i", 0.2506, 0.8874, 0.3758], ["O", "2i", 0.2988, 0.5592, 0.9615], ["O", "2i", 0.3937, 0.6338, 0.7345], ["O", "2i", 0.4083, 0.0777, 0.3685], ["N", "2i", 0.0133, 0.2034, 0.435], ["N", "2i", 0.3607, 0.2838, 0.106], ["S", "2i", 0.2446, 0.5768, 0.8285]], "relaxed_in": "r²SCAN+rVV10", "starting_structure": "a measured one from the Crystallography Open Database"}, "ground_state": {"method": "r²SCAN+rVV10", "program": "our DFT code", "energy_above_hull_meV_per_atom": 169, "magnetic_order": "none"}, "notes_on_the_results": {"notes": ["What a shell has below the lowest energy that is counted, as in the 2s bands of N, O and F, is left out, so its count can be short. That limit may run through a band here, so the marks and centres of H 1s and S 3p may depend on it."]}, "run_times": {"this_property": ["Our DFT code, r²SCAN+rVV10 single point with density of states (72 atoms, 36 k-points, 336-point k-mesh for the density of states): 6.7 min on 16 vCPUs (Intel Xeon)."]}}